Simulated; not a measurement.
{"formula": "Ca2Al2Hf2O9", "space_group": "Pbcn", "property": "band gap", "method": {"name": "HSE06, without phonons or spin–orbit coupling, but for the values that name the coupling", "program": "dft"}, "notes": ["The change that spin–orbit coupling makes to the gap is from HSE06 made self-consistent with it."], "values": {"band_gap_eV": 6.84, "gap_type": "direct", "valence_top_at": "Γ", "conduction_bottom_at": "Γ", "least_direct_gap_eV": 6.84, "band_gap_with_spin_orbit_eV": 6.84, "least_direct_gap_with_spin_orbit_eV": 6.84}, "structure": {"cell": {"a": 9.074, "b": 5.53, "c": 14.904}, "sites": [["Ca", "8d", 0.0643, 0.1392, 0.1442], ["Al", "8d", 0.1586, 0.3073, 0.528], ["Hf", "8d", 0.1537, 0.3587, 0.8326], ["O", "4c", 0, 0.4816, 0.25], ["O", "8d", 0.0125, 0.2318, 0.9266], ["O", "8d", 0.1636, 0.3108, 0.4095], ["O", "8d", 0.1645, 0.0309, 0.7724], ["O", "8d", 0.2279, 0.4227, 0.0723]], "relaxed_in": "r²SCAN", "starting_structure": "a guess, made by putting other elements into another crystal's structure, and relaxing or resizing it with learned potentials"}, "ground_state": {"method": "r²SCAN", "program": "dft", "energy_above_hull_meV_per_atom": 0, "band_gap_eV": 5.74, "band_gap_with_spin_orbit_eV": 5.73, "magnetic_order": "none"}, "notes_on_the_results": {"on_the_method": {"known_error": "In our tests on 19 crystals other than halides to which it gave over 6 eV, HSE06 missed the measured gap, mostly an edge of absorption, by 0.65 eV on average, and was usually too narrow."}}, "run_times": {"this_property": ["HSE06 single point with band energies, 2 runs (60 atoms): 35 s (6 k-points, bands at 1 k-point) and 48 s (8 k-points, bands at 6 k-points) on 32 vCPUs (AMD EPYC).", "HSE06+SOC single point with band energies (60 atoms, 6 k-points, bands at 1 k-point): 3.5 min on 32 vCPUs (Intel Xeon).", "Together these used 2.6 vCPU-hours."]}}